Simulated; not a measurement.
{"formula": "LaAu3Al2", "space_group": "Cmcm", "property": "Mössbauer parameters", "of": {"nucleus": "197Au"}, "method": {"name": "r²SCAN", "program": "dft", "known_error": "Those of linear gold(I) were 11 to 38% too small, and those of square-planar gold(III) up to 1.9 mm/s off, most of all where the measured one is near zero."}, "notes": ["Spin–orbit coupling is left out, which can move the gradients at and beside Au. In our tests it moved some heavy elements' by next to nothing, and Bi's in Bi₂Se₃ by over half.", "The line was fitted to shifts from −1.47 to +2.45 mm/s, so one outside that range may be further off."], "caution": "The crystal's structure or ground state is in some doubt; see the notes after the results.", "structure": {"cell": {"a": 10.43, "b": 8.604, "c": 5.475}, "sites": [["La", "4c", 0, 0.1905, 0.25], ["Au", "4c", 0, 0.5642, 0.25], ["Au", "8g", 0.1839, 0.7945, 0.25], ["Al", "8e", 0.2927, 0, 0]], "relaxed_in": "r²SCAN", "starting_structure": "a calculated one from the Open Quantum Materials Database"}, "values": {"sites": {"Au1": {"isomer_shift_mm_per_s": null, "quadrupole_splitting_mm_per_s": -0.61, "Vzz_1e21_V_per_m2": -5.61, "asymmetry": 0.38, "Vzz_axis": "along a"}, "Au2": {"isomer_shift_mm_per_s": null, "quadrupole_splitting_mm_per_s": -2.56, "Vzz_1e21_V_per_m2": -23.4, "asymmetry": 0.45, "Vzz_axis": "at 34° to its shortest bond (to Al)"}}}, "ground_state": {"method": "r²SCAN", "program": "dft", "energy_above_hull_meV_per_atom": 16, "magnetic_order": "none"}, "notes_on_the_results": {"notes": ["The parameters are for atoms at rest. Velocities are for the γ ray of 77.3 keV. The splitting has the sign of eQVzz, for the ground level's tabulated quadrupole moment Q of +547 mb (Stone, IAEA, INDC(NDS)-0833, 2021). A site's number counts its element's sites in the structure's order.", "At Au1 the isomer shift comes out as +3.64 mm/s.", "At Au2 the isomer shift comes out as +4.24 mm/s.", "By Löwdin's projections in the DFT code, Au1's d orbitals hold 9.59 electrons, and dxy + dx²−y² − (dxz + dyz)/2 − dz² is +0.06, with z along the axis of Vzz; Au2's d orbitals hold 9.60 electrons, and dxy + dx²−y² − (dxz + dyz)/2 − dz² is +0.06, with z along the axis of Vzz. These counts move charge from anions to cations, so they compare only between sites with like neighbours, and to about 0.03 electron. A positive imbalance makes Vzz more positive, but uneven p orbitals, which aren't counted, often outweigh it.", "The isomer shift is against a source in Pt, from the density at the nucleus by a straight line that is fitted to the measured shifts of 12 sites. It misses those by nearly a fifth of their range, so the shift isn't given as a value.", "The remaining notes are on the crystal's structure and ground state.", "The crystal lies 16 meV per atom above another structure of this formula, one built by analogy with a form of SrAu₃Al₂, in space group Pnma."]}, "run_times": {"this_property": ["r²SCAN single point with electric field gradients (12 atoms, 720 k-points): 71 s on 4 vCPUs (Intel Xeon).", "r²SCAN single point with electric field gradients on a coarser k-mesh as a check (12 atoms, 360 k-points): 47 s on 4 vCPUs (Intel Xeon).", "r²SCAN single point (12 atoms, 360 k-points): 14 s on 16 vCPUs (AMD EPYC).", "Together these used 12 vCPU-minutes."]}}